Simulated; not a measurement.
{"formula": "Sr9Cu2Zn4O14", "space_group": "C2/m", "property": "point defect", "of": {"defect": "Fe on Zn's site", "site": ["Zn", "4i", 0.3899, 0, 0.7972]}, "method": {"name": "r²SCAN supercell at one k-point, searched from several starting structures in PBEsol, relaxed in VASP, given its energies by single points in our DFT code, corrected for its size, and set against HSE06's band edges", "program": "VASP 6.6.1 for the supercells' structures, with our DFT code for their energies, our DFT code for the band edges and the permittivity, and pydefect 0.10.1 for the correction", "known_error": "Twenty-nine levels of Ti to Cu, nearly all in tetrahedral semiconductors, were 0.2 eV from measured ones on average, but both in gaps of over 3.5 eV were 0.8 too high; formation energies were 0.5 eV off for Schottky and Frenkel pairs, nearly all in halides, and a like calculation of neutral oxygen vacancies was 0.8 eV off. All those tests but the oxygen vacancies' had VASP's energies for the supercells, and not our DFT code's. The cells weren't relaxed again in our DFT code, which would usually change the energies only slightly. A capture's relaxation and emission peak are more sensitive to that."}, "notes": ["Where Fe has a partly filled d or f shell, its levels are less sure, since r²SCAN misplaces such a shell.", "An electron that might trap itself beside it wasn't sought. Only the nearest neighbours are listed, so longer bonds may be left out. HSE06 often makes so wide a gap too narrow, by a few tenths of an eV or, in the widest, by over 2 eV, so levels may lie further from one edge or both than is given, and one just inside the true gap may be missed. The edges' error also passes into the formation energies of charged states, and of those with a shallow or localised carrier.", "The remaining notes are on the crystal's structure and ground state.", "r²SCAN binds monovalent Cu in oxides too weakly against divalent Cu and the metal, by about 0.1 eV for each Cu atom in our test against measurement. So it makes Cu₂O unstable against CuO and Cu, though the real one is stable.", "r²SCAN puts Cu's and Ag's filled d levels too high, so such a compound's gap is typically 0.8 to 1.5 eV too narrow, and can close."], "caution": "Some of these results are doubtful; see the notes after them.", "values": {"host_band_gap_eV": 3.63, "stable_charges": [1, 0], "transition_levels": [{"charges": "+1/0", "above_valence_band_eV": 2.68, "below_conduction_band_eV": 0.95}], "formation_energy_with_fermi_level_at_valence_band_top_eV": {"+1": -1.42, "0": 1.26}, "formation_energy_with_fermi_level_in_mid_gap_eV": 0.39, "growth_for_these_energies": {"favours_the_defect": "most", "chemical_potentials_from_elements_at_0_K_eV": {"Fe": -1.93, "Zn": -1.34}, "in_equilibrium_with": ["elemental Cu", "solid SrO from the Materials Project", "solid Sr₂CuO₃ from the Materials Project", "solid SrZnO₂ from the Materials Project", "solid Sr₃Fe₂O₆ from the Materials Project"]}, "unpaired_electrons": {"+1": 5, "0": 4}, "capture_of_a_carrier": {"charge_before": 0, "captures": "hole", "zero_phonon_line_eV": 2.68, "relaxation_energy_eV": 1.02, "mean_phonon_energy_meV": 54, "huang_rhys_factor": 18.9, "classical_barrier_to_nonradiative_capture_eV": 0.68, "emission_peak_if_radiative_eV": 1.67, "emission_width_at_300_K_eV": 0.62}}, "structure": {"cell": {"a": 22.109, "b": 3.614, "c": 11.298, "beta": 98.62}, "sites": [["Sr", "2a", 0, 0, 0], ["Sr", "4i", 0.0096, 0, 0.3087], ["Sr", "4i", 0.1866, 0, 0.3977], ["Sr", "4i", 0.1862, 0, 0.7251], ["Sr", "4i", 0.1934, 0, 0.0703], ["Cu", "4i", 0.3933, 0, 0.1238], ["Zn", "4i", 0.3899, 0, 0.7972], ["Zn", "4i", 0.3975, 0, 0.4616], ["O", "4i", 0.0811, 0, 0.5906], ["O", "4i", 0.0936, 0, 0.1437], ["O", "4i", 0.2974, 0, 0.7689], ["O", "4i", 0.3033, 0, 0.4297], ["O", "4i", 0.3095, 0, 0.0986], ["O", "4i", 0.4114, 0, 0.6355], ["O", "4i", 0.4748, 0, 0.1497]], "relaxed_in": "r²SCAN", "starting_structure": "a measured one from the Crystallography Open Database"}, "ground_state": {"method": "r²SCAN", "program": "our DFT code", "energy_above_hull_meV_per_atom": 2, "magnetic_order": "none"}, "notes_on_the_results": {"notes": ["Charges from +2 to −2 were calculated, in a supercell of 87 atoms whose images lie 10.8 Å apart. There, at one mean-value k-point, away from Γ, VASP relaxed 27 defect structures with PBEsol, and then, with r²SCAN, the best at each charge that the defect held. A relaxation stops, often at its first step in the second functional, once it is predicted to gain under 4 meV more in the first or 8 meV in the second, and that gain is counted. One that runs out of steps may have up to 50 meV left. The size correction (after Kumagai and Oba) uses a static permittivity of 12.0 to 13.2 by axis. Of two sites it is on the one that is lowest at a charge of 0, by 0.20 eV in PBEsol. Its other charges were started only there, and on another site its levels may differ.", "Aligned by the mean electrostatic potential, HSE06's valence-band top lies 1.03 eV below r²SCAN's, and its conduction-band bottom 0.26 eV above r²SCAN's, whose gap is 2.34 eV with the supercell's settings. Unless it is said below, a deep level stays put while those edges move, so its depth changes by that edge's shift.", "The formation energies and levels are from single points in our DFT code with r²SCAN, at the same k-point, on the structures that VASP relaxed: the perfect cell's and the defect's at charges of +1 and 0. The elements' energies are our DFT code's too, as the chemical potentials are. The structures, the spins, the orbitals that decide which states count and the relaxation that follows a capture are VASP's. So are r²SCAN's own gap and band edges above, and the energy by which the perfect crystal traps a carrier, which therefore compares only roughly with the energies here. Any other structure's energy is VASP's, plus the two codes' difference at the nearest of those charges.", "At a charge of 0, with four unpaired electrons and 89% of the atoms' spin on one Fe, it has 4 O at 1.90 to 2.13 Å, where Zn had 4 O at 1.94 to 2.02 Å. At a charge of +1, with five unpaired electrons and 82% of the atoms' spin on one Fe, it has 4 O at 1.86 to 1.91 Å, where Zn had 4 O at 1.94 to 2.02 Å.", "These energies put the crystal 2 meV per atom above its competing phases of other formulas, which is within the functional's error, so it is taken as level with them, which narrows the chemical potentials' range or fixes them.", "At a charge of 0 the defect can capture a hole from the valence-band top, which frees 2.68 eV. The atoms then move, by 2.6 amu^½ Å in mass-weighted distance, and give 1.02 eV to phonons, so the emission peaks at 1.67 eV. Of that relaxation, 0.31 eV is the correction for the cell's size, mostly for the ions' polarisation beyond it. The motion and its forces are only those within the cell. By the forces that set off that motion, the phonons' mean energy is 54 meV, and so the Huang–Rhys factor is 19. That makes the band 0.55 eV wide at half its height in the cold, and 0.62 eV at 300 K. The two states' parabolas cross 0.68 eV up, which is the classical barrier to capture without light. Any error in HSE06's gap passes into these energies. Stiff modes rule the phonons' mean energy, so the Huang–Rhys factor is a lower bound. This isn't the light of a transition within Fe's own d or f shells, which wasn't calculated. The hole is taken from its band's edge, though by this method it first traps itself in this crystal, by 0.60 eV, which would lower the zero-phonon line by as much. In our tests in GaN, this method's emission peaks were 0.15 to 0.9 eV too low.", "O₂ is taken as no richer than at 1000 K and 1 bar, and all else is at 0 K. With the Fermi level less than 1.42 eV above the valence-band top its energy is below zero, so it would form until it had pushed the Fermi level back."]}, "run_times": {"this_property": ["Our DFT code, r²SCAN single point (29 atoms, 40 k-points): 28 s on 4 vCPUs (AMD EPYC).", "Our DFT code, HSE06 single point with band energies (29 atoms, 40 k-points, bands at 2 k-points): 4.3 min on 32 vCPUs (AMD EPYC).", "Our DFT code, r²SCAN single point with band energies (29 atoms, 60 k-points, bands at 4 k-points): 11 s on 16 vCPUs (AMD EPYC).", "Our DFT code, r²SCAN DFPT Γ-point phonons, permittivity and Born charges with their ground state (29 atoms, 40 k-points, further k-points of its own for the field's response): 3.1 min on 16 vCPUs (AMD EPYC).", "pydefect, finite-size charge corrections, 27 runs: 2 to 4 s each on 4 vCPUs (AMD EPYC), summing to 66 s.", "Our DFT code, r²SCAN single point, 3 runs (87 atoms, 1 k-point): from 47 s to 1.9 min (spin-polarised) on 4 vCPUs (Intel Xeon), summing to 4.5 min.", "Its runs, timed or not, include those on the perfect crystal, and any on an element, but not those behind its hull of competing phases."]}}